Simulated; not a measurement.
{"material": "Zr on InAlAs₂(001)", "family": "semiconductors under one contact", "design": {"semiconductor": "InAlAs2", "face": "(001)", "contact": "Zr"}, "name": "Zr on InAlAs₂(001)", "semiconductor": "InAlAs2", "semiconductor_face": "(001)", "contact": "Zr", "contact_structure": "hcp", "contact_space_group": "P6_3/mmc", "spin": "none, so any magnetic order is left out", "terminating_element": null, "segregated_element": null, "method": "Periodic cells of alternating semiconductor and contact, each with two interfaces and its own orientation of the contact, which takes the strain. The learned potential PET-MAD chose each cell's endings and arrangement. Our DFT code then relaxed all but the semiconductor's middle in r²SCAN (PAW, 480 eV). A barrier joins r²SCAN's Fermi level to the bulk's HSE06 band edges through the electrostatic potential in that middle, with spin–orbit coupling in the valence edge. It and the interface energy are means of the cell's two interfaces. The interface energy is against the bulk semiconductor and the strained contact, whose strain energy is the learned potential's, at the chemical potentials given, which are in the middle of any range that is left free, and against the pure element for any added atoms. That with no reservoir has each cell at the potentials that favour it least, of those that the two crystals allow with the difference between the two mixed elements held as given. A relaxation has settled once its forces are under 0.12 eV/Å and the next step promises under 0.03 eV, or once they are under 0.35 eV/Å and two steps have gained under 0.03 eV.", "check_against_measurements": {"summary": "The calculated electron barriers were compared with 84 published values, for cleanly laid metals and a few silicides on 16 semiconductors, and their difference between two semiconductors under one contact was 0.42 eV off (root mean square), or 0.38 eV without two partly finished cases. Diamond, SiC, GaN and ZnO were then set aside, as their barriers had been 0.6 to 1.2 eV off in separate checks of changing the contact, and on the other eleven it was 0.30 eV off, against 0.58 eV for predicting none, with barriers that were 0.16 eV too low on average, and nearly 0.4 eV on ZnS, ZnTe and CdTe. The difference between two contacts on one III–V crystal was worse than predicting none, and so was that between two nitrides or other such compounds on Si or Ge. On Ge, counting a later comparison, six of the seven contacts that were calculated under 0.35 eV measure 0.49 to 0.60. The ordered alloys, InAs, GaSb, AlSb, AlP, BP, BAs, BeTe, CdSe, the polar faces of CdS, compound contacts on any of these but Si and Ge, hole barriers, interface energies and the effect of changing the face are unchecked.", "properties": {"electron barrier": {"bar": "missed, with an error in a change of 0.42 eV, against a bar of 0.40 and 1.50 for predicting no change, once two partly finished cases are counted", "least_change_taken_as_resolved": "0.45 eV"}}, "failed": {"a barrier's change between two contacts on one III–V crystal": "an error in a change of 0.22 eV, against a bar of 0.40 and 0.17 for predicting no change", "a barrier's change between two nitrides or other such compounds on Si or Ge": "an error in a change of 0.36 eV, against a bar of 0.40 and 0.26 for predicting no change"}}, "notes": ["arsenic's chemical potential is against its layers as r²SCAN relaxed them, which lie much further apart than in grey arsenic", "every interface is clean and at 0 K; the search lets the outer 3 to 4 Å of each crystal mix, which for a reactive metal can take up most or all of the contact, as that may be only 11 Å thick", "the search is short and can miss the lowest arrangement, and the barriers have no image lowering or band bending", "the k-mesh is shifted to leave out the zone's centre, so states at a band's very edge aren't sampled; a negative barrier means that the Fermi level lies in the band, and its size is rough", "VASP supplied the band edges' small steps from the k-mesh to the true extrema, and the spin–orbit shift", "the two mixed elements' chemical potentials differ as the energies of formation of InAs and AlAs do, or as nearly as the contact allows", "InAlAs₂ is an ordered crystal, which stands for the alloy with equal parts"], "caution": "Some of these results are doubtful; see the notes after them.", "electron_barrier_eV": 0.41, "hole_barrier_eV": 0.95, "hse06_band_gap_eV": 1.36, "interface_energy_J_per_m2": -1.14, "interface_energy_with_no_reservoir_J_per_m2": -0.96, "values_are": "means over the cells", "cells_without_a_result": 0, "barrier_standard_error_eV": 0.1, "barrier_standard_error_is": "from these cells' scatter", "chemical_potentials_against_the_elements_eV": {"In": -0.37, "Al": -0.85, "As": -0.37, "Zr": 0.0}, "cells": [{"contact_face": "(0001)", "contact_strains_percent": [0.7, -5.9], "area_angstrom2": 103.6, "formula": "Al24As54In24Zr69", "electron_barrier_eV": 0.51, "hole_barrier_eV": 0.85, "interface_energy_J_per_m2": -1.24, "rough_electron_barriers_at_the_semiconductors_upper_and_lower_faces_from_the_field_in_its_middle_eV": [0.45, 0.57], "depth_of_the_deepest_atom_whose_bonding_differs_from_the_bulks_angstrom": 4.4, "k_mesh": [4, 2, 1], "largest_force_eV_per_angstrom": 0.066, "relaxation_settled": true, "thickest_mixed_layer_angstrom": 3.7, "contact_atoms": 69, "contact_atoms_over_3.6_angstrom_from_the_semiconductors": 24, "structure_from_the_learned_potential": {"lattice_angstrom": [[4.156, 8.311, 0.0], [-8.311, 8.311, 0.0], [-1.152, 1.252, 38.812]], "species": ["Zr", "Zr", "Zr", "Zr", "Zr", "Zr", "Zr", "Zr", "Zr", "Zr", "Zr", "Zr", "As", "As", "As", "As", "As", "Zr", "Zr", "Zr", "Zr", "Zr", "Zr", "Zr", "As", "Zr", "In", "Zr", "In", "In", "Zr", "In", "As", "Zr", "As", "As", "In", "As", "In", "As", "Al", "Al", "Al", "Al", "Al", "Al", "As", "As", "As", "As", "As", "As", "As", "In", "In", "In", "In", "In", "In", "As", "As", "As", "As", "As", "As", "Al", "Al", "Al", "Al", "Al", "Al", "As", "As", "As", "As", "As", "As", "In", "In", "In", "In", "In", "In", "As", "As", "As", "As", "As", "As", "Al", "Al", "Al", "Al", "Al", "Al", "As", "As", "As", "As", "As", "As", "In", "In", "In", "In", "In", "In", "As", "As", "As", "As", "As", "Zr", "Al", "Al", "Al", "Al", "As", "Al", "Al", "Zr", "Zr", "As", "Zr", "Zr", "Zr", "Zr", "Zr", "Zr", "Zr", "As", "As", "As", "As", "As", "Zr", "Zr", "Zr", "Zr", "Zr", "Zr", "Zr", "Zr", "Zr", "Zr", "Zr", "Zr", "Zr", "Zr", "Zr", "Zr", "Zr", "Zr", "Zr", "Zr", "Zr", "Zr", "Zr", "Zr", "Zr", "Zr", "Zr", "Zr", "Zr", "Zr", "Zr", "Zr", "Zr", "Zr", "Zr", "Zr"], "cartesian_positions_angstrom": [[-1.5, 10.968, -15.574], [-2.692, 2.978, -15.87], [-7.858, 10.98, -15.63], [-3.249, 8.42, -15.571], [-6.632, 13.868, -15.626], [-0.392, 7.914, -15.676], [-7.735, 5.837, -15.328], [-9.747, 8.426, -15.544], [-4.612, 5.524, -15.232], [-6.408, 8.448, -15.2], [-1.295, 5.171, -14.747], [-4.705, 11.231, -14.778], [-3.518, 1.35, -13.905], [-2.509, 12.42, -13.406], [-7.104, 12.356, -13.386], [-8.346, 7.768, -13.253], [-4.486, 8.94, -13.155], [-2.936, 6.79, -12.715], [-1.797, 9.629, -12.746], [-3.968, 3.883, -12.732], [-1.084, 2.206, -12.91], [0.738, 7.012, -12.797], [-6.036, 6.562, -12.209], [-4.879, 13.398, -12.246], [-1.488, 4.752, -11.949], [-6.571, 10.014, -12.02], [-3.113, 1.512, -10.898], [-8.819, 8.184, -10.63], [-1.188, 7.843, -10.472], [-3.855, 6.083, -9.496], [-3.987, 9.032, -10.42], [-1.614, 11.29, -10.174], [-6.471, 14.758, -10.343], [0.403, 4.357, -10.189], [-5.403, 11.582, -10.18], [-6.346, 8.202, -9.896], [-7.581, 5.586, -9.53], [-0.793, 6.216, -8.418], [-9.284, 10.362, -8.727], [-3.83, 2.034, -8.31], [0.127, 12.59, -7.328], [-4.215, 8.248, -7.453], [-3.998, 12.755, -7.108], [-0.068, -0.363, -7.552], [-0.001, 4.196, -7.216], [-0.064, 8.217, -7.103], [-3.798, 10.649, -8.376], [-1.913, 12.498, -5.87], [-6.314, 8.279, -6.076], [-6.183, 12.494, -5.938], [2.12, 8.232, -5.933], [-2.036, 4.17, -5.852], [-2.214, 8.322, -5.903], [-2.078, 10.389, -4.298], [-6.233, 6.233, -4.298], [-6.233, 10.389, -4.298], [2.078, 6.233, -4.298], [2.078, 10.389, -4.298], [-2.078, 6.233, -4.298], [0.0, 10.389, -2.695], [-4.156, 6.233, -2.695], [-4.156, 10.389, -2.695], [-4.156, 14.545, -2.695], [0.0, 2.078, -2.695], [0.0, 6.233, -2.695], [0.0, 12.467, -1.348], [-4.156, 8.311, -1.348], [-4.156, 12.467, -1.348], [0.0, 0.0, -1.348], [0.0, 4.156, -1.348], [0.0, 8.311, -1.348], [-2.078, 12.467, 0.0], [-6.233, 8.311, 0.0], [-6.233, 12.467, 0.0], [2.078, 8.311, 0.0], [-2.078, 4.156, 0.0], [-2.078, 8.311, 0.0], [-2.078, 10.389, 1.603], [-6.233, 6.233, 1.603], [-6.233, 10.389, 1.603], [2.078, 6.233, 1.603], [2.078, 10.389, 1.603], [-2.078, 6.233, 1.603], [0.0, 10.389, 3.206], [-4.156, 6.233, 3.206], [-4.156, 10.389, 3.206], [-4.156, 14.545, 3.206], [0.0, 2.078, 3.206], [0.0, 6.233, 3.206], [0.0, 12.467, 4.554], [-4.156, 8.311, 4.554], [-4.156, 12.467, 4.554], [0.0, 0.0, 4.554], [0.0, 4.156, 4.554], [0.0, 8.311, 4.554], [-2.068, 12.453, 5.879], [-6.241, 8.253, 5.855], [-6.242, 12.562, 5.97], [2.08, 8.303, 5.93], [-2.083, 4.156, 5.969], [-2.067, 8.215, 5.925], [-6.288, 10.361, 7.355], [-1.824, 10.33, 7.41], [2.109, 10.356, 7.564], [-2.679, 14.524, 7.411], [2.762, 6.323, 7.555], [-2.072, 6.199, 7.655], [-4.102, 10.126, 8.902], [0.062, 1.893, 9.288], [-4.831, 5.948, 9.203], [0.201, 10.332, 9.463], [1.286, 6.648, 9.841], [-2.123, 12.014, 10.025], [-3.776, 7.989, 10.237], [-1.364, 6.454, 10.246], [0.35, 4.174, 10.346], [-3.185, 4.327, 10.271], [-3.922, 13.794, 10.607], [-5.285, 11.546, 10.646], [-6.271, 9.038, 10.502], [3.588, 8.009, 11.338], [0.416, 8.441, 11.638], [-2.348, 10.067, 11.815], [2.053, 5.413, 12.286], [-5.788, 6.714, 11.938], [-2.449, 7.655, 12.725], [-1.407, 4.473, 12.568], [-7.166, 10.64, 12.597], [-0.242, 11.472, 12.523], [-3.88, 12.002, 13.072], [2.313, 10.078, 12.848], [-3.899, 14.744, 13.512], [-0.05, 6.588, 13.583], [-4.987, 9.183, 13.545], [-3.857, 5.564, 13.493], [2.218, 7.876, 14.662], [-2.428, 10.312, 14.857], [-7.07, 8.15, 15.322], [0.926, 4.748, 15.34], [-0.49, 2.307, 15.364], [-1.697, 13.246, 15.195], [-4.011, 7.635, 15.598], [0.678, 10.702, 15.236], [-0.808, 8.01, 15.682], [-2.106, 5.24, 15.528], [-5.408, 10.742, 15.769], [-4.67, 13.703, 15.887], [-4.442, 9.381, 18.403], [-2.593, 6.853, 18.224], [-0.954, 3.966, 18.066], [-7.427, 9.715, 18.105], [-5.843, 6.751, 17.834], [0.119, 12.522, 17.783], [1.822, 9.404, 17.717], [-4.557, 15.277, 18.368], [-3.078, 12.297, 18.049], [-1.346, 9.851, 17.869], [0.681, 6.612, 17.874], [-6.028, 12.389, 18.338], [-3.746, 7.612, 21.157], [-2.103, 5.158, 20.714], [-0.634, 2.143, 20.68], [-6.9, 7.975, 20.894], [-1.262, 13.495, 20.499], [0.451, 10.736, 20.416], [2.221, 7.854, 20.693], [-4.35, 13.454, 20.994], [-2.695, 10.57, 20.612], [-0.767, 7.954, 20.364], [0.864, 5.038, 20.711], [-5.909, 10.834, 21.062]]}, "structure_relaxed_in_r2scan": {"lattice_angstrom": [[4.156, 8.311, 0.0], [-8.311, 8.311, 0.0], [-1.053, 1.247, 38.748]], "species": ["Zr", "Zr", "Zr", "Zr", "Zr", "Zr", "Zr", "Zr", "Zr", "Zr", "Zr", "Zr", "As", "As", "As", "As", "As", "Zr", "Zr", "Zr", "Zr", "Zr", "Zr", "Zr", "As", "Zr", "In", "Zr", "In", "In", "Zr", "In", "As", "Zr", "As", "As", "In", "As", "In", "As", "Al", "Al", "Al", "Al", "Al", "Al", "As", "As", "As", "As", "As", "As", "As", "In", "In", "In", "In", "In", "In", "As", "As", "As", "As", "As", "As", "Al", "Al", "Al", "Al", "Al", "Al", "As", "As", "As", "As", "As", "As", "In", "In", "In", "In", "In", "In", "As", "As", "As", "As", "As", "As", "Al", "Al", "Al", "Al", "Al", "Al", "As", "As", "As", "As", "As", "As", "In", "In", "In", "In", "In", "In", "As", "As", "As", "As", "As", "Zr", "Al", "Al", "Al", "Al", "As", "Al", "Al", "Zr", "Zr", "As", "Zr", "Zr", "Zr", "Zr", "Zr", "Zr", "Zr", "As", "As", "As", "As", "As", "Zr", "Zr", "Zr", "Zr", "Zr", "Zr", "Zr", "Zr", "Zr", "Zr", "Zr", "Zr", "Zr", "Zr", "Zr", "Zr", "Zr", "Zr", "Zr", "Zr", "Zr", "Zr", "Zr", "Zr", "Zr", "Zr", "Zr", "Zr", "Zr", "Zr", "Zr", "Zr", "Zr", "Zr", "Zr", "Zr"], "cartesian_positions_angstrom": [[-1.498, 10.942, -15.514], [-2.738, 2.866, -15.809], [-7.902, 10.898, -15.517], [-3.208, 8.498, -15.534], [-6.693, 13.857, -15.57], [-0.409, 7.868, -15.671], [-7.793, 5.851, -15.312], [-9.777, 8.362, -15.501], [-4.631, 5.471, -15.25], [-6.369, 8.44, -15.196], [-1.339, 5.1, -14.75], [-4.719, 11.259, -14.746], [-3.549, 1.266, -13.841], [-2.524, 12.467, -13.366], [-7.187, 12.377, -13.317], [-8.27, 7.851, -13.251], [-4.511, 8.963, -13.12], [-2.958, 6.827, -12.796], [-1.868, 9.662, -12.726], [-3.967, 3.858, -12.762], [-1.155, 2.225, -12.824], [0.494, 6.966, -12.768], [-6.045, 6.607, -12.19], [-4.934, 13.468, -12.263], [-1.523, 4.814, -11.94], [-6.588, 10.061, -11.982], [-3.245, 1.432, -10.901], [-8.839, 8.199, -10.634], [-1.314, 7.789, -10.404], [-4.019, 6.078, -9.558], [-3.994, 9.072, -10.379], [-1.669, 11.382, -10.165], [-6.545, 14.851, -10.42], [0.415, 4.422, -10.185], [-5.419, 11.632, -10.156], [-6.364, 8.208, -9.911], [-7.69, 5.624, -9.496], [-0.616, 6.23, -8.35], [-9.302, 10.437, -8.806], [-3.81, 2.073, -8.325], [0.146, 12.639, -7.369], [-4.186, 8.225, -7.448], [-3.979, 12.694, -7.099], [-0.045, -0.279, -7.562], [-0.0, 4.192, -7.177], [-0.013, 8.271, -7.097], [-3.769, 10.595, -8.322], [-1.884, 12.502, -5.87], [-6.3, 8.279, -6.066], [-6.167, 12.48, -5.921], [2.157, 8.251, -5.921], [-2.05, 4.166, -5.838], [-2.176, 8.318, -5.904], [-2.078, 10.389, -4.298], [-6.233, 6.233, -4.298], [-6.233, 10.389, -4.298], [2.078, 6.233, -4.298], [2.078, 10.389, -4.298], [-2.078, 6.233, -4.298], [0.0, 10.389, -2.695], [-4.156, 6.233, -2.695], [-4.156, 10.389, -2.695], [-4.156, 14.545, -2.695], [0.0, 2.078, -2.695], [0.0, 6.233, -2.695], [0.0, 12.467, -1.348], [-4.156, 8.311, -1.348], [-4.156, 12.467, -1.348], [0.0, 0.0, -1.348], [0.0, 4.156, -1.348], [0.0, 8.311, -1.348], [-2.078, 12.467, 0.0], [-6.233, 8.311, 0.0], [-6.233, 12.467, 0.0], [2.078, 8.311, 0.0], [-2.078, 4.156, 0.0], [-2.078, 8.311, 0.0], [-2.078, 10.389, 1.603], [-6.233, 6.233, 1.603], [-6.233, 10.389, 1.603], [2.078, 6.233, 1.603], [2.078, 10.389, 1.603], [-2.078, 6.233, 1.603], [0.0, 10.389, 3.206], [-4.156, 6.233, 3.206], [-4.156, 10.389, 3.206], [-4.156, 14.545, 3.206], [0.0, 2.078, 3.206], [0.0, 6.233, 3.206], [0.0, 12.467, 4.554], [-4.156, 8.311, 4.554], [-4.156, 12.467, 4.554], [0.0, 0.0, 4.554], [0.0, 4.156, 4.554], [0.0, 8.311, 4.554], [-2.071, 12.472, 5.881], [-6.235, 8.222, 5.864], [-6.24, 12.571, 5.947], [2.067, 8.297, 5.894], [-2.09, 4.203, 5.934], [-2.066, 8.211, 5.92], [-6.286, 10.363, 7.317], [-1.823, 10.334, 7.386], [2.054, 10.383, 7.472], [-2.77, 14.51, 7.455], [2.691, 6.338, 7.568], [-2.082, 6.204, 7.693], [-4.109, 10.2, 8.892], [0.023, 1.956, 9.122], [-4.908, 6.004, 9.266], [0.14, 10.384, 9.354], [1.213, 6.659, 9.836], [-2.171, 12.068, 10.061], [-3.821, 8.077, 10.238], [-1.39, 6.421, 10.271], [0.363, 4.114, 10.343], [-3.329, 4.37, 10.353], [-3.944, 13.837, 10.716], [-5.252, 11.516, 10.732], [-6.415, 9.111, 10.497], [3.558, 8.057, 11.448], [0.314, 8.556, 11.562], [-2.287, 10.138, 11.869], [2.028, 5.431, 12.284], [-5.848, 6.824, 12.012], [-2.442, 7.697, 12.704], [-1.425, 4.465, 12.584], [-7.103, 10.662, 12.71], [-0.26, 11.542, 12.689], [-3.872, 12.107, 13.079], [2.24, 10.116, 12.866], [-3.922, 14.79, 13.604], [-0.078, 6.614, 13.555], [-4.934, 9.229, 13.587], [-3.864, 5.689, 13.485], [2.188, 7.915, 14.578], [-2.402, 10.327, 14.858], [-7.026, 8.18, 15.401], [0.854, 4.797, 15.393], [-0.504, 2.386, 15.326], [-1.758, 13.349, 15.122], [-3.916, 7.714, 15.62], [0.686, 10.595, 15.358], [-0.732, 7.927, 15.79], [-2.217, 5.164, 15.534], [-5.409, 10.796, 15.794], [-4.82, 13.79, 15.956], [-4.46, 9.342, 18.422], [-2.574, 6.744, 18.254], [-1.016, 3.87, 18.083], [-7.505, 9.676, 18.026], [-5.717, 6.683, 17.808], [0.006, 12.504, 17.714], [1.928, 9.22, 17.672], [-4.372, 15.128, 18.489], [-3.105, 12.236, 17.942], [-1.337, 9.771, 17.841], [0.776, 6.445, 18.034], [-6.073, 12.305, 18.351], [-3.66, 7.638, 21.12], [-1.906, 5.213, 20.885], [-0.527, 2.143, 20.671], [-6.844, 7.968, 20.912], [-1.132, 13.509, 20.454], [0.652, 10.731, 20.408], [2.3, 7.85, 20.629], [-4.17, 13.383, 20.987], [-2.518, 10.597, 20.552], [-0.647, 7.942, 20.27], [1.086, 4.952, 20.991], [-5.792, 10.834, 21.052]]}}, {"contact_face": "(0001)", "contact_strains_percent": [4.6, 0.6], "area_angstrom2": 86.3, "formula": "Al20As45In20Zr56", "electron_barrier_eV": 0.3, "hole_barrier_eV": 1.06, "interface_energy_J_per_m2": -1.03, "rough_electron_barriers_at_the_semiconductors_upper_and_lower_faces_from_the_field_in_its_middle_eV": [0.11, 0.5], "k_mesh": [6, 2, 1], "largest_force_eV_per_angstrom": 0.058, "relaxation_settled": true, "thickest_mixed_layer_angstrom": 3.3, "contact_atoms": 56, "contact_atoms_over_3.6_angstrom_from_the_semiconductors": 22, "structure_from_the_learned_potential": {"lattice_angstrom": [[4.156, 4.156, 0.0], [-12.467, 8.311, 0.0], [6.6, -2.705, 39.313]], "species": ["Zr", "Zr", "Zr", "Zr", "Zr", "Zr", "Zr", "Zr", "Zr", "As", "As", "As", "Zr", "Zr", "Zr", "Zr", "Zr", "Zr", "Zr", "Zr", "As", "As", "Zr", "Zr", "In", "In", "In", "In", "In", "As", "As", "As", "As", "As", "Al", "Al", "Al", "Al", "Al", "As", "As", "As", "As", "As", "In", "In", "In", "In", "In", "As", "As", "As", "As", "As", "Al", "Al", "Al", "Al", "Al", "As", "As", "As", "As", "As", "In", "In", "In", "In", "In", "As", "As", "As", "As", "As", "Al", "Al", "Al", "Al", "Al", "As", "As", "As", "As", "As", "In", "In", "In", "In", "In", "As", "As", "As", "As", "As", "Al", "Al", "Al", "Al", "Al", "Zr", "Zr", "As", "As", "As", "Zr", "Zr", "Zr", "Zr", "Zr", "Zr", "Zr", "Zr", "As", "As", "Zr", "Zr", "Zr", "Zr", "Zr", "Zr", "Zr", "Zr", "Zr", "Zr", "Zr", "Zr", "Zr", "Zr", "Zr", "Zr", "Zr", "Zr", "Zr", "Zr", "Zr", "Zr", "Zr", "Zr", "Zr", "Zr", "Zr"], "cartesian_positions_angstrom": [[-7.017, 8.385, -15.929], [0.668, 5.035, -15.882], [-9.476, 11.217, -15.876], [-4.738, 6.26, -15.764], [-1.619, 7.378, -15.787], [-0.151, 1.728, -15.725], [-2.536, 3.864, -15.713], [-8.18, 5.333, -15.656], [-10.289, 7.717, -15.22], [-8.276, 9.743, -14.019], [-0.525, 3.863, -13.668], [-3.574, 7.384, -13.524], [-1.987, 1.494, -13.217], [1.672, 2.24, -13.218], [-6.278, 5.654, -13.176], [-5.787, 9.002, -13.033], [-0.913, 6.572, -12.931], [-7.79, 11.948, -12.546], [-3.097, 4.618, -12.677], [-8.72, 7.602, -12.469], [2.512, 3.907, -11.123], [-5.168, 4.4, -10.999], [-0.095, 3.738, -10.975], [-3.627, 8.432, -10.766], [-6.349, 7.079, -10.466], [-2.72, 2.384, -10.45], [-6.355, 10.261, -10.293], [-10.417, 9.56, -10.287], [-2.067, 5.878, -10.096], [-8.292, 6.236, -8.712], [-0.126, 2.081, -8.752], [-4.251, 6.48, -8.658], [-8.397, 10.27, -8.62], [-0.077, 6.153, -8.391], [-8.303, 8.281, -7.226], [-4.161, 4.257, -7.31], [-4.1, 8.407, -7.175], [-0.057, -0.021, -7.369], [0.051, 4.017, -7.195], [-10.434, 8.296, -5.96], [-6.181, 4.187, -5.896], [-6.216, 8.312, -5.901], [2.117, 4.139, -5.892], [-2.089, 4.159, -5.937], [-6.233, 10.389, -4.298], [-2.078, 6.233, -4.298], [-6.233, 6.233, -4.298], [-10.389, 10.389, -4.298], [-2.078, 2.078, -4.298], [-8.311, 6.233, -2.695], [0.0, 6.233, -2.695], [-4.156, 6.233, -2.695], [-8.311, 10.389, -2.695], [0.0, 2.078, -2.695], [-8.311, 8.311, -1.348], [-4.156, 4.156, -1.348], [-4.156, 8.311, -1.348], [0.0, 0.0, -1.348], [0.0, 4.156, -1.348], [-10.389, 8.311, 0.0], [-6.233, 4.156, 0.0], [-6.233, 8.311, 0.0], [2.078, 4.156, 0.0], [-2.078, 4.156, 0.0], [-6.233, 10.389, 1.603], [-2.078, 6.233, 1.603], [-6.233, 6.233, 1.603], [-10.389, 10.389, 1.603], [-2.078, 2.078, 1.603], [-8.311, 6.233, 3.206], [0.0, 6.233, 3.206], [-4.156, 6.233, 3.206], [-8.311, 10.389, 3.206], [0.0, 2.078, 3.206], [-8.311, 8.311, 4.554], [-4.156, 4.156, 4.554], [-4.156, 8.311, 4.554], [0.0, 0.0, 4.554], [0.0, 4.156, 4.554], [-10.394, 8.267, 5.916], [-6.234, 4.081, 5.975], [-6.256, 8.233, 5.947], [2.085, 4.223, 5.883], [-2.063, 4.252, 5.882], [-2.27, 2.189, 7.412], [-10.323, 10.42, 7.385], [-6.196, 6.147, 7.582], [-2.002, 6.188, 7.679], [-6.224, 10.326, 7.499], [-0.039, 2.25, 8.844], [-4.121, 5.967, 9.208], [-8.395, 6.353, 9.183], [0.178, 6.172, 9.394], [-8.394, 10.586, 9.25], [-11.818, 8.696, 10.247], [-4.259, 8.213, 10.149], [-4.119, 4.068, 11.027], [0.748, 3.736, 10.648], [-9.114, 8.756, 10.824], [-6.284, 10.391, 11.046], [-1.723, 1.929, 11.161], [-1.596, 4.57, 11.607], [-6.191, 7.742, 11.597], [-2.444, 8.326, 11.676], [-9.182, 11.365, 12.146], [-11.129, 9.239, 12.954], [0.403, 4.004, 13.462], [-8.06, 8.247, 13.418], [-4.458, 8.978, 13.429], [-2.978, 3.463, 13.779], [-5.358, 5.794, 13.413], [-1.773, 6.521, 13.479], [-6.714, 10.767, 13.75], [-1.292, 1.211, 13.814], [-9.006, 11.336, 15.417], [-9.862, 8.155, 15.939], [0.292, 2.179, 15.936], [-5.027, 3.868, 16.11], [-3.975, 7.016, 15.907], [-6.406, 9.114, 16.035], [1.276, 5.534, 16.212], [-7.268, 6.122, 15.921], [-1.702, 4.803, 16.126], [-5.992, 7.268, 18.541], [-2.861, 8.249, 18.58], [-8.363, 9.616, 18.364], [-5.141, 10.552, 18.462], [1.823, 3.451, 18.394], [-11.771, 8.626, 18.368], [-0.558, 5.981, 18.758], [-1.387, 2.794, 18.535], [-3.739, 5.027, 18.641], [-7.448, 6.104, 20.956], [-4.141, 6.853, 21.136], [-9.76, 8.39, 20.94], [-6.461, 9.204, 21.028], [0.429, 2.352, 21.036], [-8.716, 11.461, 21.002], [-2.015, 4.462, 21.167], [1.538, 5.398, 20.968], [-5.093, 3.768, 21.185]]}, "structure_relaxed_in_r2scan": {"lattice_angstrom": [[4.156, 4.156, 0.0], [-12.467, 8.311, 0.0], [6.568, -2.759, 39.126]], "species": ["Zr", "Zr", "Zr", "Zr", "Zr", "Zr", "Zr", "Zr", "Zr", "As", "As", "As", "Zr", "Zr", "Zr", "Zr", "Zr", "Zr", "Zr", "Zr", "As", "As", "Zr", "Zr", "In", "In", "In", "In", "In", "As", "As", "As", "As", "As", "Al", "Al", "Al", "Al", "Al", "As", "As", "As", "As", "As", "In", "In", "In", "In", "In", "As", "As", "As", "As", "As", "Al", "Al", "Al", "Al", "Al", "As", "As", "As", "As", "As", "In", "In", "In", "In", "In", "As", "As", "As", "As", "As", "Al", "Al", "Al", "Al", "Al", "As", "As", "As", "As", "As", "In", "In", "In", "In", "In", "As", "As", "As", "As", "As", "Al", "Al", "Al", "Al", "Al", "Zr", "Zr", "As", "As", "As", "Zr", "Zr", "Zr", "Zr", "Zr", "Zr", "Zr", "Zr", "As", "As", "Zr", "Zr", "Zr", "Zr", "Zr", "Zr", "Zr", "Zr", "Zr", "Zr", "Zr", "Zr", "Zr", "Zr", "Zr", "Zr", "Zr", "Zr", "Zr", "Zr", "Zr", "Zr", "Zr", "Zr", "Zr", "Zr", "Zr"], "cartesian_positions_angstrom": [[-6.978, 8.628, -16.081], [0.446, 5.219, -15.779], [-9.546, 11.381, -15.665], [-4.785, 6.429, -15.728], [-1.573, 7.654, -15.75], [-0.126, 1.827, -15.785], [-2.515, 3.925, -15.69], [-8.17, 5.425, -15.594], [-10.261, 7.861, -15.183], [-8.241, 9.761, -14.001], [-0.558, 3.786, -13.602], [-3.574, 7.432, -13.476], [-2.004, 1.398, -13.209], [1.682, 2.23, -13.163], [-6.244, 5.671, -13.138], [-5.788, 9.04, -13.036], [-0.97, 6.503, -12.913], [-7.773, 11.962, -12.457], [-3.164, 4.55, -12.716], [-8.719, 7.649, -12.362], [2.505, 3.9, -11.055], [-5.164, 4.396, -10.99], [-0.124, 3.647, -10.895], [-3.618, 8.424, -10.737], [-6.37, 7.121, -10.463], [-2.891, 2.393, -10.553], [-6.355, 10.21, -10.285], [-10.469, 9.531, -10.232], [-2.142, 5.774, -10.114], [-8.284, 6.252, -8.674], [-0.152, 2.041, -8.673], [-4.283, 6.456, -8.631], [-8.402, 10.275, -8.602], [-0.116, 6.14, -8.401], [-8.304, 8.295, -7.21], [-4.165, 4.233, -7.32], [-4.092, 8.396, -7.184], [-0.05, -0.052, -7.326], [0.055, 4.024, -7.192], [-10.428, 8.293, -5.924], [-6.18, 4.181, -5.883], [-6.212, 8.316, -5.888], [2.113, 4.14, -5.871], [-2.09, 4.155, -5.926], [-6.233, 10.389, -4.298], [-2.078, 6.233, -4.298], [-6.233, 6.233, -4.298], [-10.389, 10.389, -4.298], [-2.078, 2.078, -4.298], [-8.311, 6.233, -2.695], [0.0, 6.233, -2.695], [-4.156, 6.233, -2.695], [-8.311, 10.389, -2.695], [0.0, 2.078, -2.695], [-8.311, 8.311, -1.348], [-4.156, 4.156, -1.348], [-4.156, 8.311, -1.348], [0.0, 0.0, -1.348], [0.0, 4.156, -1.348], [-10.389, 8.311, 0.0], [-6.233, 4.156, 0.0], [-6.233, 8.311, 0.0], [2.078, 4.156, 0.0], [-2.078, 4.156, 0.0], [-6.233, 10.389, 1.603], [-2.078, 6.233, 1.603], [-6.233, 6.233, 1.603], [-10.389, 10.389, 1.603], [-2.078, 2.078, 1.603], [-8.311, 6.233, 3.206], [0.0, 6.233, 3.206], [-4.156, 6.233, 3.206], [-8.311, 10.389, 3.206], [0.0, 2.078, 3.206], [-8.311, 8.311, 4.554], [-4.156, 4.156, 4.554], [-4.156, 8.311, 4.554], [0.0, 0.0, 4.554], [0.0, 4.156, 4.554], [-10.392, 8.278, 5.908], [-6.23, 4.092, 5.95], [-6.259, 8.243, 5.936], [2.086, 4.217, 5.86], [-2.064, 4.248, 5.875], [-2.221, 2.171, 7.408], [-10.27, 10.43, 7.386], [-6.186, 6.148, 7.574], [-2.02, 6.197, 7.663], [-6.245, 10.337, 7.509], [0.008, 2.234, 8.819], [-4.121, 5.911, 9.204], [-8.381, 6.243, 9.117], [0.172, 6.112, 9.334], [-8.399, 10.613, 9.272], [-11.789, 8.723, 10.257], [-4.268, 8.155, 10.153], [-4.131, 3.972, 11.022], [0.713, 3.698, 10.65], [-9.097, 8.792, 10.839], [-6.211, 10.41, 11.052], [-1.778, 1.947, 11.107], [-1.634, 4.566, 11.581], [-6.202, 7.778, 11.609], [-2.419, 8.43, 11.628], [-9.229, 11.427, 12.118], [-11.14, 9.267, 12.986], [0.393, 4.151, 13.408], [-8.118, 8.182, 13.418], [-4.447, 8.978, 13.444], [-2.997, 3.518, 13.808], [-5.323, 5.802, 13.449], [-1.785, 6.578, 13.463], [-6.721, 10.801, 13.74], [-1.312, 1.255, 13.797], [-9.053, 11.334, 15.354], [-9.804, 8.188, 15.931], [0.266, 2.345, 15.82], [-5.041, 3.893, 16.141], [-3.926, 7.077, 15.845], [-6.373, 9.17, 16.031], [1.318, 5.567, 16.293], [-7.203, 6.222, 15.85], [-1.613, 4.9, 16.055], [-5.974, 7.304, 18.551], [-2.918, 8.381, 18.484], [-8.204, 9.793, 18.265], [-5.062, 10.672, 18.383], [1.922, 3.34, 18.279], [-11.868, 8.705, 18.191], [-0.63, 6.134, 18.836], [-1.176, 2.996, 18.412], [-3.642, 5.104, 18.53], [-7.635, 6.1, 20.974], [-3.959, 6.924, 21.045], [-9.727, 8.532, 20.752], [-6.541, 9.284, 20.92], [0.43, 2.536, 20.911], [-8.714, 11.524, 20.96], [-2.159, 4.421, 21.121], [1.658, 5.425, 20.719], [-5.207, 4.114, 21.105]]}}], "notes_on_the_results": {"notes": ["in cells 1 and 2 the two interfaces together are rich in the semiconductor's anions, as the search could choose among a face's endings and add atoms; a real contact with fewer to draw on could have another barrier", "in all of its cells the two crystals have mixed, so the interface isn't abrupt: the barrier there is that of the mixed layer found, and not of the contact's own crystal and face, and the interface energy includes the heat of that reaction, as far as this thin cell and short search let it go", "the search could add or remove atoms at the chemical potentials given, as if from a reservoir, and the interface energy includes what that gained; had the two crystals been their only source, with pure elements left over or the alloy's proportions shifted, the same cells would give −0.96 J/m², or less if those elements reacted in turn", "along (001) this ordered alloy is a stack of pure planes, and the search tried only three of each face's four endings, so which parent compound's layer meets the contact, and a surplus of up to a plane, may come from that limit or from only a slight preference"]}, "run_times": ["structure search with the learned potential PET-MAD, 3 runs (139 to 171 atoms): 513 to 583 s each on 16 vCPUs (Intel Xeon).", "r²SCAN relaxation in our DFT code, 2 runs (141 to 171 atoms): 630 to 1,048 s each on 16 vCPUs (AMD EPYC, Intel Xeon).", "r²SCAN single point in our DFT code (171 atoms): 223 s on 60 vCPUs (AMD EPYC).", "r²SCAN single point in our DFT code (141 atoms): 179 s on 60 vCPUs (Intel Xeon)."]}